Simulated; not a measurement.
{"formula": "K3Ce2ThSe6", "space_group": "C2/m", "property": "electric field gradients and quadrupole couplings", "method": {"name": "r²SCAN+rVV10", "program": "dft", "known_error": "In our tests on 74 crystals, none a known magnet or with a U, 83 quadrupole couplings lay typically 10% from the measured ones, but small ones can be far off, and in four salts with nearly degenerate d orbitals Fe's Mössbauer splittings were mostly 1.6 to 3 times too large."}, "notes": ["The gradients are for atoms at rest. Vzz is the tensor's principal value of largest size. A coupling is the size of eQVzz/h, for the isotope's tabulated quadrupole moment Q (Stone, IAEA, INDC(NDS)-0833, 2021). A site's number counts its element's sites in the structure's order.", "Spin–orbit coupling is left out, which can move the gradients at and beside Ce and Th. In our tests it moved some heavy elements' by next to nothing, and Bi's in Bi₂Se₃ by over half.", "We haven't compared a gradient at Th with measurement, so the known error doesn't cover it.", "The gradients are those of the magnetic state, whose order, uneven filling of the orbitals or slight distortion can give a site a gradient or an asymmetry that the structure's symmetry forbids. Where it makes a site's atoms differ, the largest is given. An NQR line leaves out the hyperfine field of that order, which would split it.", "The remaining notes are on the crystal's structure and ground state.", "r²SCAN leaves the 4f electron of trivalent Ce at the Fermi level, which can make an insulator a metal. A partly filled 4f shell has several states in r²SCAN, and a calculation can end in one that is up to 0.1 eV per atom above the lowest.", "r²SCAN+rVV10 can give a metal moments that are too large, or that the real one lacks, and can choose the wrong order."], "caution": "Some of these results are doubtful; see the notes after them.", "structure": {"cell": {"a": 7.509, "b": 12.999, "c": 7.975, "beta": 108.3}, "sites": [["K", "2a", 0, 0, 0], ["K", "4g", 0, 0.3309, 0], ["Ce", "4h", 0, 0.1662, 0.5], ["Th", "2d", 0, 0.5, 0.5], ["Se", "4i", 0.2474, 0, 0.7172], ["Se", "8j", 0.2348, 0.3371, 0.7165]], "relaxed_in": "r²SCAN+rVV10", "starting_structure": "a calculated one from the Alexandria database"}, "values": {"sites": {"K1": {"Vzz_1e21_V_per_m2": -1.11, "asymmetry": 0.22, "Vzz_axis": "at 43° to its shortest bond (to Se)", "isotope": "39K", "quadrupole_coupling_size_MHz": 1.61, "highest_NQR_line_MHz": 0.813}, "K2": {"Vzz_1e21_V_per_m2": -1.04, "asymmetry": 0.04, "Vzz_axis": "at 42° to its shortest bond (to Se)", "isotope": "39K", "quadrupole_coupling_size_MHz": 1.52, "highest_NQR_line_MHz": 0.759}, "Ce": {"Vzz_1e21_V_per_m2": null}, "Th": {"Vzz_1e21_V_per_m2": 5.04, "asymmetry": 0.01, "isotope": "229Th", "quadrupole_coupling_size_MHz": 379, "highest_NQR_line_MHz": 114}, "Se1": {"Vzz_1e21_V_per_m2": -0.42, "asymmetry": 0.04}, "Se2": {"Vzz_1e21_V_per_m2": -0.49, "asymmetry": 0.32}}}, "ground_state": {"method": "r²SCAN+rVV10", "program": "dft", "energy_above_hull_meV_per_atom": 18, "magnetic_order": "antiferromagnetic", "kind_of_order_is_decided_in_this_method": false}, "notes_on_the_results": {"notes": ["In 10²¹ V/m², Vzz comes out as +2.7 (asymmetry 0.01) at Ce. That isn't given as a value, since the f shell may be partly filled, and this calculation can't be relied on for which of its orbitals are filled.", "At Th, Se1 and Se2, a coarser mesh of k-points may change the gradient by up to a quarter, or by 0.04 × 10²¹ V/m² where it is small.", "The remaining notes are on the crystal's structure and ground state.", "The magnetic order is undecided, since the lowest states are too close to rank with confidence.", "The ground state's Fermi level lies about 0.3 eV above a gap of about 0.5 eV, with 2 electrons between them for every 24 atoms."]}, "run_times": {"this_property": ["r²SCAN+rVV10 single point with electric field gradients, 2 runs (24 atoms, spin-polarised): 5.1 min (147 k-points) and 8.5 min (288 k-points) on 16 vCPUs (Intel Xeon)."]}}